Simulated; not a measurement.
{"formula": "CaMg5Au2", "space_group": "Immm", "property": "Bader charges", "method": {"name": "r²SCAN, with Bader's analysis of the density", "program": "our DFT code", "known_error": "In our tests on over 100 crystals, our DFT code's and VASP's mean charges of an element differed by 0.01 e in the median, and by about 0.3 e at most, in perchlorates, where our DFT code's match a calculation with all the electrons."}, "notes": ["Sites are numbered by element in the order of the structure's list, and are given only where an element's atoms differ by 0.05 e or more.", "A Bader charge is not an oxidation state: in a salt it's usually smaller, and in an alloy it also counts how the atoms share the space.", "Our own script averages the atoms' charges, and gives any maximum of the density on a bond between two like atoms of a non-metal or metalloid to those atoms.", "Electrons between the atoms, as in an electride, count as an atom's unless the density has a maximum there.", "The values leave out spin–orbit coupling."], "structure": {"cell": {"a": 4.222, "b": 8.35, "c": 10.281}, "sites": [["Ca", "2a", 0, 0, 0], ["Mg", "2d", 0.5, 0, 0.5], ["Mg", "8l", 0, 0.1858, 0.3405], ["Au", "4j", 0.5, 0, 0.2362]], "relaxed_in": "r²SCAN", "starting_structure": "a calculated one from the Alexandria database"}, "values": {"mean_charges_e": {"Ca": 1.42, "Mg": 1.15, "Au": -3.58}, "charges_of_unlike_sites_e": {"Mg1": 1.09, "Mg2": 1.16}, "mean_basin_volumes_Å3": {"Ca": 16.3, "Mg": 11.7, "Au": 53.1}}, "ground_state": {"method": "r²SCAN", "program": "our DFT code", "energy_above_hull_meV_per_atom": 36, "magnetic_order": "none"}, "run_times": {"this_property": ["Our DFT code, r²SCAN single point with Bader charges (8 atoms, 540 k-points): 18 s on 4 vCPUs (AMD EPYC)."]}}